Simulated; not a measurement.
{"formula": "ScCu4Sn", "space_group": "F-43m", "property": "pair of antisites", "of": {"defect": "Sc and Sn on each other's sites", "charge": 0}, "method": {"name": "r²SCAN supercell, relaxed in a fixed cell", "program": "dft", "known_error": "It wasn't checked against measurement; in seven tests a larger cell changed it by up to 0.34 eV, and may change it by more where the two atoms aren't neighbours or leave their sites."}, "notes": ["Two nearby atoms of unlike elements, from among Cu, Sc and Sn, were exchanged in a supercell of 48 atoms that repeats every 10.0 Å, and all atoms were relaxed in the fixed cell.", "The values leave out spin–orbit coupling."], "caution": "Some of these results are doubtful; see the notes after them.", "values": {"energy_to_exchange_two_nearby_atoms_eV": 0.25}, "structure": {"cell": {"a": 7.041}, "sites": [["Sc", "4a", 0, 0, 0], ["Cu", "16e", 0.6255, 0.6255, 0.6255], ["Sn", "4c", 0.25, 0.25, 0.25]], "relaxed_in": "r²SCAN", "starting_structure": "a calculated one from the Materials Project"}, "ground_state": {"method": "r²SCAN", "program": "dft", "energy_above_hull_meV_per_atom": 98, "magnetic_order": "none"}, "notes_on_the_results": {"notes": ["The cheapest pair is Sc–Sn (3.05 Å), whose exchange takes 0.25 eV.", "The mean distance to the atoms that were nearest to each site goes from 2.95 to 2.96 Å with Sn on Sc's site and from 2.95 to 2.92 Å with Sc on Sn's site.", "The defect shifts the Fermi level of so small a cell, so the energy can lie 0.5 eV above a lone defect's.", "A learned potential (PET-OMat) gave DFT its first guesses, and found no other low minimum by pushing the atoms around this pair, leaving aside any in which it goes back. Also relaxed: Cu–Sn (2.92 Å), 0.40 eV higher; Cu–Sc (2.92 Å), 1.12 eV higher."]}, "run_times": {"this_property": ["The learned potential PET-OMat, relaxations of a supercell with an antisite pair (48 atoms, 3 defect positions): 23 s on 16 vCPUs (Intel Xeon).", "r²SCAN relaxation in a fixed cell, 4 runs (48 atoms, 3×3×3 k-mesh): from 1.9 min (4 steps) to 14 min (5 steps) on 16 vCPUs, summing to 27 min.", "r²SCAN single point, 7 runs (48 atoms): from 2.2 min to 14 min (both of those: 3×3×3 k-mesh, spin-polarised) on 16 vCPUs, summing to 44 min.", "r²SCAN single point, 2 runs (6 atoms): 5 s (6×6×6 k-mesh) and 16 s (12×12×12 k-mesh) on 4 vCPUs (Intel Xeon).", "Together these used 19 vCPU-hours.", "Its runs, timed or not, include those on the perfect crystal."]}}